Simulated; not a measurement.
{"formula": "Pu3GeC", "space_group": "P6_3/mmc", "property": "optical response and colour of a metal", "method": {"name": "r²SCAN", "program": "dft", "known_error": "In our tests on 21 metals, its reflectance near 633 nm missed the measured one by 4 percentage points in the median, but by 19 to 28 in copper, TiN and AuAl₂, and in an earlier test by 38 in VN."}, "notes": ["The spectrum is that of independent particles, without local fields or spin–orbit coupling. The free electrons' damping isn't calculated, but taken as 0.1 eV. The transitions between bands are smeared by 0.1 eV, and their lifetimes, which would smooth peaks and dips, are left out.", "A reflectance is a flat surface's at normal incidence, and the colour is that of its mirror reflection in daylight. They and ε are means over polarisations. The film is free-standing and has that mean ε, and the sunlight is AM1.5G. The sphere is far smaller than the wavelength, and a value for a range is a mean over photon energy.", "The lowest plasmon is taken as the first energy at which ε₁ rises through zero with an ε₂ under 2, or under 5 if that zero is sharp. The strongest peak of energy loss can lie far higher. Over 8 eV ε₁ often grazes zero, so the plasmon can be many eV wide, and another zero could have counted. Its energy hasn't been tested against measurement.", "The remaining notes are on the crystal's structure and ground state.", "A partly filled 5f shell has several states in r²SCAN, and a calculation can end in one that is up to 0.1 eV per atom above the lowest, with another gap and another ranking of the magnetic orders. In our tests, r²SCAN's volumes for metals with moments on plutonium ran from 6% too small to 10% too large.", "The ground state's moments on plutonium are the spins alone, without the orbital moments that spin–orbit coupling brings. The real moments on plutonium, and their order, may be quite different, and in many such metals they vanish.", "DFT can miss strong correlation in the 5f bands of plutonium, so the real states at the Fermi level may be quite different.", "r²SCAN can give a metal moments that are too large, or that the real one lacks, and can choose the wrong order."], "caution": "The crystal's structure or ground state is in some doubt; see the notes after the results.", "structure": {"cell": {"a": 6.457, "c": 5.886}, "sites": [["Pu", "6h", 0.8292, 0.6584, 0.25], ["Ge", "2c", "1/3", "2/3", 0.25], ["C", "2a", 0, 0, 0]], "relaxed_in": "r²SCAN", "starting_structure": "a guess, made by putting other elements into another crystal's structure, and relaxing or resizing it with learned potentials"}, "values": {"unscreened_plasma_energy_of_free_electrons_eV": 1.24, "least_unscreened_plasma_energy_over_polarisations_eV": 0.55, "polarisation_of_plasmon_and_onset": "along c", "lowest_plasmon_eV": 14.3, "interband_onset_eV": null, "reflectance_percent": {"450 nm": 44, "550 nm": 48, "633 nm": 48, "650 nm": 49}, "permittivity_at_633_nm": {"ε1": 6.6, "ε2": 18}, "interband_ε2": {"0.5 eV": 19, "0.75 eV": 22, "1 eV": 27, "1.25 eV": 25, "1.5 eV": 24, "2 eV": 18, "3 eV": 14, "5 eV": 9.4}, "colour_CIELAB": {"L*": 75, "a*": -2, "b*": 3, "C*": 4}, "sunlight_absorbed_by_an_opaque_piece_percent": 50, "daylight_through_a_10_nm_film_percent": 25, "width_of_hyperbolic_range_eV": 0.0, "absorption_of_a_small_sphere_in_water_um2_per_um3": {"400 to 700 nm": 13, "700 to 1350 nm": 4.0}, "mean_interband_ε2_from_800_to_2500_nm": 24}, "ground_state": {"method": "r²SCAN", "program": "dft", "energy_above_hull_meV_per_atom": 0, "magnetic_order": "ferromagnetic"}, "notes_on_the_results": {"notes": ["The free electrons' plasma energy is 1.24 eV (0.5 across c and 2.0 along c). The plasmon is given for light polarised along c, where the crystal conducts best. That polarisation's ε₁ first rises through zero at 0.33 eV, but with an ε₂ of 36 that is too damped to count as a plasmon. The lowest zero that is sharp, or has little loss, is the plasmon at 14.30 eV.", "Up to 8 eV, the mean ε₂ of the transitions between bands has a local peak of 27 at 1.1 eV. For light polarised along c, the ε₂ of the transitions between bands is already over 1 at 0.3 eV, the lowest energy that is looked at, so no onset is given. A clear window, in which it stays under 1 just above the plasmon, is looked for only where the plasmon lies under 5 eV.", "At 633 nm, depending on the polarisation, it reflects 50% across c and 43% along c, a contrast of 6 points by the unrounded values.", "The absorption of a small sphere of it in water has no strong, clear peak between 0.5 and 5 eV, but rises to 51 μm² per μm³ by 5 eV. The sphere's plasmon needs ε₁ near −3.5 and a small ε₂.", "From 4.19 eV to 4.59 eV, ε₁ is negative for one polarisation and positive for another, and that is the widest of several such stretches. But to count as hyperbolic it has to be larger in size than ε₂ in both, and no such range is 0.05 eV wide. Within that stretch it comes nearest at 4.32 eV, where ε is 0.71 + 12i across c and −3.2 + 12i along c.", "These are the figures of the magnetic order that is given, and can change much with that order. The plasma energy and colour can be far off if the moments are false. Correlation, which makes the electrons of a narrow f band heavier, is left out, so the real plasma energies are probably lower. Its free electrons move almost only along one direction. Such a metal often opens a gap by a Peierls distortion, which needs a larger cell or less symmetry than the relaxation allows. r²SCAN misplaces the f levels of Pu, so the transitions from or to them are unreliable.", "The remaining notes are on the crystal's structure and ground state.", "Spin–orbit coupling takes the ground state's density of states at the Fermi level from 0.93 to 1.14 per eV per atom. So large a change may come from a sharp peak, and is then unreliable."]}, "run_times": {"this_property": ["r²SCAN single point with independent-particle optics (10 atoms, 576 k-points, 133 empty bands, k·p interpolation between the k-points, spin-polarised): 41 min on 16 vCPUs (Intel Xeon)."]}}